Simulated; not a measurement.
{"material": "amorphous Y₀.₉La₀.₁O₀.₉₁N₀.₃₉ on monolayer MoS₂", "family": "amorphous insulators on monolayer channels", "design": {"channel": "MoS2", "host": "Y", "guest": "La", "share": 0.1, "nitrogen": 0.3}, "what": "one cell of amorphous Y₀.₉La₀.₁O₀.₉₁N₀.₃₉", "formula": "La4Y39N17O39", "method": "Quenched from the melt with the learned potential PET-MAD, which also gave the vibrations, and relaxed with its cell in r²SCAN (our DFT code). The gap with vibrations is from one snapshot, so its difference from the gap at rest is noisy. A gap is at Γ. It passes over one filled level for every 20 anions, and up to as many empty ones that are spread over fewer than ten atoms. The optical permittivity is from r²SCAN in VASP.", "check_against_measurements": {"summary": "This method failed its check, against 20 barriers for holes by photoemission on MoS₂ and WS₂ of one or more layers. A change of insulator was 1.31 eV off (root mean square), where 0.5 was allowed and predicting no change gives 1.28. The values were 1.0 eV off, and the worst, one each of TiO₂ and ZnO, 2.5 eV. Three changes of channel on silica were 0.95 eV off, against 0.57. Six conduction edges by internal photoemission were from 0.4 eV too low to 1.4 eV too high. These figures are from before hydrogen was tethered to the anions in the melt. The channel's gap, which the barrier for electrons subtracts, is unchecked, as are the density, the permittivity and the bonds.", "properties": {}}, "caveats": ["By our own rule, a cell is partly crystallised if its cations' strongest Bragg peak is over half a perfect crystal's. Glassy ones have 0.15 to 0.4 of it, and some lie between.", "The hybrid's gaps of these glasses can miss those of real films by about 2 eV either way. Silica's is 9.9 eV against a measured 8.9 (Afanas'ev and Stesmans, 2000)."], "quench_ps": 13.8, "partly_crystallised": false, "density_g_cm3": 4.969, "optical_permittivity_zz": 4.637, "gap_ev": {"r2scan": 2.46, "hse06": 3.193, "dielectric_dependent_pbe0": 3.661, "dielectric_dependent_pbe0_with_vibrations": 3.552}, "cations": {"La": {"anions_around": 6.0, "median_bond_angstrom": 2.507}, "Y": {"anions_around": 5.41, "median_bond_angstrom": 2.299}}, "largest_force_left_ev_angstrom": 0.029, "structure_from_learned_potential": {"lattice_angstrom": [[11.793, 0.0, 0.0], [0.0, 11.793, 0.0], [0.0, 0.0, 11.793]], "sites_fractional": [["La", 0.8451, 0.3823, 0.7499], ["O", 0.5149, 0.2429, 0.6613], ["N", 0.7498, 0.2937, 0.9226], ["Y", 0.157, 0.2964, 0.2491], ["Y", 0.6404, 0.1944, 0.0782], ["Y", 0.3513, 0.1629, 0.6998], ["Y", 0.2805, 0.5259, 0.4316], ["Y", 0.1369, 0.1135, 0.5257], ["O", 0.0206, 0.6368, 0.0466], ["N", 0.0348, 0.3865, 0.14], ["N", 0.1779, 0.8436, 0.1182], ["Y", 0.8278, 0.8295, 0.6635], ["N", 0.6656, 0.6166, 0.0623], ["Y", 0.8353, 0.6604, 0.9668], ["N", 0.0204, 0.3785, 0.867], ["Y", 0.9158, 0.2797, 0.023], ["Y", 0.5087, 0.9452, 0.2207], ["N", 0.0562, 0.1821, 0.3666], ["Y", 0.7088, 0.3777, 0.2983], ["Y", 0.6425, 0.4422, 0.9664], ["O", 0.0057, 0.2262, 0.6358], ["O", 0.202, 0.6181, 0.5781], ["Y", 0.3617, 0.4194, 0.8611], ["O", 0.2957, 0.3807, 0.0374], ["Y", 0.4369, 0.203, 0.3458], ["Y", 0.3535, 0.9414, 0.4785], ["Y", 0.6357, 0.13, 0.5176], ["O", 0.9913, 0.127, 0.9452], ["Y", 0.7271, 0.6986, 0.229], ["Y", 0.8155, 0.5769, 0.4875], ["La", 0.4305, 0.4742, 0.1758], ["O", 0.3344, 0.3613, 0.3067], ["Y", 0.3854, 0.9401, 0.8901], ["O", 0.7686, 0.5324, 0.8527], ["Y", 0.1275, 0.4796, 0.7085], ["Y", 0.6496, 0.6226, 0.7428], ["O", 0.5008, 0.2731, 0.9305], ["Y", 0.5641, 0.8747, 0.6681], ["O", 0.9971, 0.7717, 0.6321], ["N", 0.8716, 0.4358, 0.3702], ["Y", 0.6238, 0.1758, 0.812], ["N", 0.5882, 0.2891, 0.4167], ["O", 0.4058, 0.608, 0.3199], ["N", 0.2305, 0.5659, 0.842], ["O", 0.5995, 0.3764, 0.1413], ["Y", 0.8956, 0.1158, 0.2899], ["Y", 0.108, 0.2115, 0.8095], ["O", 0.6661, 0.5635, 0.3623], ["O", 0.827, 0.8029, 0.0886], ["N", 0.9863, 0.9898, 0.1811], ["Y", 0.3357, 0.6825, 0.706], ["Y", 0.3556, 0.1967, 0.0437], ["Y", 0.1229, 0.0154, 0.0212], ["O", 0.0423, 0.8708, 0.9157], ["O", 0.5948, 0.7969, 0.2992], ["Y", 0.5531, 0.3967, 0.5676], ["Y", 0.9869, 0.3438, 0.477], ["O", 0.7028, 0.4832, 0.6249], ["O", 0.7954, 0.2277, 0.1798], ["O", 0.3509, 0.895, 0.3025], ["O", 0.9586, 0.4835, 0.605], ["N", 0.2621, 0.8225, 0.8069], ["O", 0.3187, 0.1322, 0.5049], ["O", 0.3571, 0.633, 0.0711], ["O", 0.5102, 0.758, 0.8011], ["O", 0.8081, 0.1065, 0.4522], ["Y", 0.9912, 0.7986, 0.1731], ["O", 0.4787, 0.0246, 0.7506], ["Y", 0.1021, 0.9001, 0.7328], ["La", 0.8485, 0.9591, 0.9425], ["O", 0.7421, 0.2227, 0.6713], ["Y", 0.867, 0.103, 0.6282], ["N", 0.9182, 0.6975, 0.3362], ["Y", 0.1198, 0.4716, 0.9967], ["O", 0.1216, 0.4298, 0.3899], ["N", 0.682, 0.7284, 0.5863], ["O", 0.2146, 0.1423, 0.1573], ["Y", 0.2998, 0.7374, 0.2159], ["O", 0.7084, 0.9872, 0.6399], ["O", 0.7757, 0.7744, 0.8307], ["Y", 0.0815, 0.7429, 0.4723], ["O", 0.4291, 0.7989, 0.5637], ["O", 0.513, 0.0334, 0.4178], ["O", 0.4401, 0.5437, 0.5543], ["N", 0.4865, 0.131, 0.1742], ["Y", 0.5104, 0.6999, 0.9849], ["N", 0.1558, 0.9245, 0.4785], ["N", 0.2707, 0.0909, 0.9145], ["La", 0.1623, 0.9951, 0.2782], ["O", 0.9225, 0.9758, 0.7453], ["N", 0.2509, 0.3255, 0.7339], ["Y", 0.1742, 0.7357, 0.954], ["O", 0.1748, 0.0689, 0.6989], ["O", 0.4641, 0.8659, 0.0539], ["Y", 0.5399, 0.6813, 0.4456], ["O", 0.5152, 0.5293, 0.8531], ["O", 0.6782, 0.0568, 0.9513], ["Y", 0.0074, 0.5309, 0.2703], ["O", 0.1704, 0.6513, 0.3232]]}, "structure_after_r2scan": {"lattice_angstrom": [[11.901, -0.116, 0.051], [-0.116, 11.911, -0.059], [0.051, -0.059, 11.519]], "sites_fractional": [["La", 0.8433, 0.3847, 0.7457], ["O", 0.517, 0.2339, 0.6601], ["N", 0.7485, 0.2951, 0.9209], ["Y", 0.1596, 0.2989, 0.2451], ["Y", 0.6392, 0.1939, 0.0812], ["Y", 0.3513, 0.16, 0.7186], ["Y", 0.2781, 0.5291, 0.4292], ["Y", 0.141, 0.1193, 0.5275], ["O", 0.0171, 0.6356, 0.0466], ["N", 0.033, 0.3842, 0.1396], ["N", 0.1821, 0.8429, 0.111], ["Y", 0.8279, 0.8309, 0.6587], ["N", 0.671, 0.616, 0.0631], ["Y", 0.8357, 0.663, 0.963], ["N", 0.0178, 0.3825, 0.8645], ["Y", 0.913, 0.2806, 0.0229], ["Y", 0.5084, 0.9452, 0.2299], ["N", 0.0585, 0.1853, 0.3668], ["Y", 0.709, 0.379, 0.2995], ["Y", 0.6431, 0.4413, 0.9647], ["O", 0.005, 0.2296, 0.6356], ["O", 0.2009, 0.6201, 0.577], ["Y", 0.3569, 0.4276, 0.868], ["O", 0.2894, 0.378, 0.043], ["Y", 0.4335, 0.2011, 0.351], ["Y", 0.3522, 0.9417, 0.4892], ["Y", 0.6352, 0.1341, 0.5173], ["O", 0.9929, 0.1302, 0.9474], ["Y", 0.7302, 0.7013, 0.2312], ["Y", 0.8161, 0.5767, 0.4878], ["La", 0.4357, 0.471, 0.1817], ["O", 0.3346, 0.3604, 0.3145], ["Y", 0.384, 0.932, 0.8956], ["O", 0.7678, 0.5357, 0.847], ["Y", 0.1282, 0.479, 0.706], ["Y", 0.6459, 0.6211, 0.7394], ["O", 0.4996, 0.2706, 0.927], ["Y", 0.5671, 0.874, 0.6698], ["O", 0.9929, 0.767, 0.6319], ["N", 0.8712, 0.4372, 0.3682], ["Y", 0.6268, 0.1736, 0.8114], ["N", 0.5853, 0.2907, 0.4172], ["O", 0.4055, 0.6114, 0.32], ["N", 0.2273, 0.5673, 0.8426], ["O", 0.6027, 0.3746, 0.1409], ["Y", 0.9019, 0.1164, 0.2858], ["Y", 0.1018, 0.2184, 0.8068], ["O", 0.6666, 0.564, 0.3591], ["O", 0.8309, 0.8034, 0.0896], ["N", 0.9929, 0.9869, 0.182], ["Y", 0.3359, 0.6832, 0.7039], ["Y", 0.3577, 0.1969, 0.0448], ["Y", 0.1236, 0.0168, 0.0175], ["O", 0.0372, 0.8721, 0.9119], ["O", 0.5969, 0.7977, 0.2987], ["Y", 0.5433, 0.3943, 0.5723], ["Y", 0.9847, 0.3441, 0.4731], ["O", 0.6958, 0.4803, 0.6213], ["O", 0.7957, 0.2237, 0.1789], ["O", 0.3491, 0.8927, 0.3086], ["O", 0.9586, 0.4851, 0.6035], ["N", 0.2582, 0.8246, 0.8], ["O", 0.3198, 0.1309, 0.5046], ["O", 0.37, 0.6199, 0.0719], ["O", 0.5071, 0.7567, 0.8034], ["O", 0.8064, 0.1116, 0.4459], ["Y", 0.9935, 0.7986, 0.1735], ["O", 0.4753, 0.0167, 0.7504], ["Y", 0.1019, 0.9029, 0.7211], ["La", 0.8492, 0.9582, 0.9423], ["O", 0.7455, 0.2212, 0.6688], ["Y", 0.867, 0.1027, 0.6225], ["N", 0.9203, 0.6968, 0.3394], ["Y", 0.1171, 0.4744, 0.9971], ["O", 0.1197, 0.4328, 0.3875], ["N", 0.6825, 0.7277, 0.5842], ["O", 0.2139, 0.1424, 0.1566], ["Y", 0.3074, 0.7386, 0.2063], ["O", 0.7098, 0.9887, 0.6398], ["O", 0.773, 0.7795, 0.8307], ["Y", 0.0822, 0.7401, 0.4719], ["O", 0.433, 0.7987, 0.5626], ["O", 0.5117, 0.0319, 0.4204], ["O", 0.4386, 0.5465, 0.5602], ["N", 0.484, 0.128, 0.1758], ["Y", 0.5163, 0.6972, 0.9881], ["N", 0.1536, 0.9258, 0.49], ["N", 0.2811, 0.0861, 0.9145], ["La", 0.1687, 0.9942, 0.2784], ["O", 0.9254, 0.977, 0.7374], ["N", 0.2527, 0.3274, 0.7376], ["Y", 0.1611, 0.7399, 0.9445], ["O", 0.1727, 0.0753, 0.7036], ["O", 0.4572, 0.8544, 0.0649], ["Y", 0.5399, 0.6803, 0.445], ["O", 0.5158, 0.5275, 0.8554], ["O", 0.6816, 0.0567, 0.9534], ["Y", 0.0076, 0.5315, 0.2682], ["O", 0.1726, 0.6525, 0.3174]]}, "run_times": ["r²SCAN and HSE06 on the channel in our DFT code, 2 runs (3 to 12 atoms): 8 to 30 s each on 16 vCPUs (AMD EPYC, Intel Xeon).", "melt, quench and vibrations of the glass with PET-MAD, 6 runs (99 atoms): 1,767 to 1,987 s each on 4 vCPUs (AMD EPYC).", "r²SCAN relaxation of the glass in our DFT code, 6 runs (99 atoms): 132 to 660 s each on 16 vCPUs (AMD EPYC, Intel Xeon).", "levels of the glass in our DFT code, once with HSE06 and twice with dielectric-dependent PBE0, 6 runs (99 atoms): 228 to 455 s each on 16 vCPUs (AMD EPYC).", "melt and quench of the film with PET-MAD, 16 runs (122 atoms): 691 to 2,136 s each on 4 vCPUs (AMD EPYC, Intel Xeon).", "relaxation of the sheet on the film with PET-MAD and D3, 16 runs (158 atoms): 229 to 1,014 s each on 4 vCPUs (AMD EPYC, Intel Xeon).", "r²SCAN+rVV10 relaxation of the stack in our DFT code, 16 runs (158 atoms): 66 to 253 s each on 16 vCPUs (AMD EPYC, Intel Xeon)."]}